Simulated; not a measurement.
{"fragment": "Br", "formula": "Br", "covered_by": "C*, 10 in the cell, or 8.9 a nm²", "face": "Mo(110)", "about": "Part of a network of reactions for the thermal atomic layer deposition of Mo on itself. The slab was cut from the crystal at rev-vdW-DF2's lattice (a = 3.149 Å), and is 6.7 Å thick, with its lowest 50% of atoms held. In rev-vdW-DF2's tests of this slab with Cl, CO and an adatom, a finer k-mesh than the energies' moved an energy of adsorption by up to 0.03 eV (1.5%), a wider cell (where the site was the same) by 0.02 eV (0.8%), and more held layers by 0.02 eV (0.9%), where the percentages are of those energies' mean size. ", "method": "Plane-wave PAW DFT in our DFT code. rev-vdW-DF2 made the structures and vibrations, from starts that learned potentials proposed, and r²SCAN+rVV10, optB88-vdW and RPBE are single points on those structures. optB88-vdW is close kin to rev-vdW-DF2, so their agreement shows little. RPBE has no dispersion, so it binds large fragments too weakly, to the slab and to each other. A star marks what is adsorbed. Energies are electronic, with no zero-point energy unless they say so. PET-MAD ran with D3 dispersion. The slab is Mo64, with its lowest 32 atoms held, in a cell of 1.12 nm² by 22.5 Å, with a dipole correction. Its k-mesh is 2×2 shifted for structures and 3×3 for energies, which are extrapolated from a Gaussian smearing of 0.2 eV. Each energy had a search for lower electronic states. rev-vdW-DF2's also tested for a magnet, and the other methods have spin only where it found one. In a bond or a structure the slab's atoms are marked (s) and the layer's (l), and z is from the slab's highest atom under the layer alone. Atoms count as bonded within 1.22 times the sum of their covalent radii plus 0.1 Å, and hollows of different stacking aren't told apart. Wavenumbers are with the slab held still, so by the reduced mass the stretch of a bond to one of its atoms is too low, by up to about half where that atom is much the lighter. The layer is held still too, so the stretch of a heavy atom's bond to one of its light atoms can be several times too low. The layer's copies are spectators, and whatever the equation names is added to them. Every structure has that same count, which stay whole on the slab but are arranged anew, and its energy is taken against the layer alone, as its own search arranged it, which needn't be the lowest way. What is added can squeeze the spectators into the rest of a small cell, which can cost more than on a wide face at this coverage. Only a metal atom that is added, bare or in a complex, may bond to spectators, and not if one of its ligands is their like. Any other bond to one counts as another species, and so as another step. Whether such a layer would form, or last at a process's temperature, isn't tested here.", "the_layer_alone_in_rev-vdW-DF2": {"copies_by_their_bonds": {"C to 3 Mo": 3, "C to 5 Mo": 3, "C to 6 Mo": 2, "C to 4 Mo": 2}, "copies_under_a_slab_atom": 4, "it_rebuilds_the_face": "It moves atoms of the slab by up to about 1.5 Å."}, "known_errors": ["Against 9 binding energies of H, O and small molecules on Ru, Rh and Ir, derived from measurements, the mean absolute error was 0.33 eV (29% of the mean size) in rev-vdW-DF2, 0.49 (43%) in r²SCAN+rVV10, 0.33 (29%) in optB88-vdW and 0.29 (25%) in RPBE. In rev-vdW-DF2, all of them were too strong. RPBE's error is mostly that of NH₃ and two alkanes, which it binds too weakly or not at all. In rev-vdW-DF2, 7 differences between them of over 0.2 eV (0.61 on average) were 25% off, and 100% had the right sign. So rev-vdW-DF2 missed our pass mark (0.2 eV and 25%, with differences under 50% off and 85% right in sign). Trends between faces are barely tested. No measured case had a halogen, a precursor or a large ligand, or was on Mo or a compound.", "That check is of clean faces. Among spectators only two values were checked, water's binding among O on Ru and CO's barrier to burning among O on Rh (with 0.44 of a layer, against the measured 0.5), and the mean absolute error was 0.18 eV (20% of the mean size) in rev-vdW-DF2, 0.33 (37%) in r²SCAN+rVV10, 0.18 (21%) in optB88-vdW and 0.27 (30%) in RPBE. These are too few for a pass.", "A lower arrangement may exist. A fragment that is no step's reactant has seldom had such a start.", "Of 161 random states and tops on covered faces, a search twice as long from another seed found one lower by over 0.1 eV for 29 (18%), by 1.12 eV at most, and only a higher one for 25. It found one for 1 of the 2 that had none.", "In 14 random cases with no spin in the narrower cells, VASP's r²SCAN+rVV10 gave the saddles' heights over their two ends within 0.008 eV of this program's on average (1.0% of their mean size), and 0.04 eV at worst."], "search": "The learned potential PET-MAD relaxed 56 starts, and then 32 changes to the lowest. Some were set aside, as two spectators came within bonding distance (2 starts). Another learned potential relaxed the lowest again. DFT relaxed 3 of the proposed structures.", "reaction": "Br(g) → Br*", "its_energy_eV": {"covered": {"rev-vdW-DF2": -4.17, "r²SCAN+rVV10": -4.34, "optB88-vdW": -4.12, "RPBE": -3.53, "range": "0.81 eV, 20% of their mean size (0.22 eV without RPBE)", "signs": "agree"}, "clean": {"rev-vdW-DF2": -4.06, "r²SCAN+rVV10": -4.24, "optB88-vdW": -4.02, "RPBE": -3.45}}, "rise_from_the_clean_face_eV": {"rev-vdW-DF2": -0.12, "r²SCAN+rVV10": -0.11, "optB88-vdW": -0.11, "RPBE": -0.08, "range": "0.04 eV, 38% of their mean size (0.01 eV without RPBE)", "signs": "agree"}, "in_rev-vdW-DF2": {"bonded": "Br to 3 Mo", "bonded_on_the_clean_face": "Br to 3 Mo", "bonds_to_the_slab_Å": {"Br1–Mo(s)": [2.62, 2.72, 2.73]}, "bader_charge_e": -0.49, "work_function_eV": {"the_layer_alone": 4.95, "with_it": 4.87}, "wavenumbers_cm-1": "83 96 162", "to_the_nearest_spectators_Å": ["Br1–C(l) 3.55", "Br1–C(l) 3.87", "Br1–C(l) 3.95"], "structure_Å": "Br1 0.00 0.00 1.05; Mo(s) 0.30 -1.42 -1.26; Mo(s) -0.97 0.95 -1.30; Mo(s) 2.00 1.02 -0.31; C(l) 1.09 1.30 -2.06; C(l) -1.13 -2.92 -1.23; C(l) 3.82 -0.02 0.06"}, "notes_on_the_results": {"doubts": ["Br*, with the layer, moves an atom of the slab by about 1.5 Å, so it doesn't simply lie on the face as that was cut."]}, "run_times": ["a search for a fragment's layers with the learned potential PET-MAD (82 atoms): 2,179 s on 16 vCPUs (AMD EPYC).", "anneals by molecular dynamics, and relaxations with a learned potential, and not DFT (74 atoms): 106 s on one shared H100.", "relaxations with a learned potential, and not DFT, 2 runs (74 to 75 atoms): 1 to 2 s each on one shared H100.", "rev-vdW-DF2 relaxation of a slab in our DFT code, 8 runs (74 to 75 atoms): 49 to 168 s each on 16 vCPUs (AMD EPYC, Intel Xeon).", "rev-vdW-DF2 single point on a slab in our DFT code, with a search for lower electronic states, 5 runs (74 to 75 atoms): 21 to 571 s each on 16 vCPUs (AMD EPYC, Intel Xeon).", "a search for a fragment's poses with the learned potential PET-MAD (65 atoms): 26 s on 16 vCPUs (AMD EPYC).", "a search for a fragment's poses among spectators with the learned potential PET-MAD (75 atoms): 146 s on 16 vCPUs (AMD EPYC).", "r²SCAN+rVV10 single point on a slab in our DFT code, with a search for lower electronic states, 3 runs (74 to 75 atoms): 177 to 599 s each on 16 vCPUs (AMD EPYC, Intel Xeon).", "optB88-vdW single point on a slab in our DFT code, with a search for lower electronic states, 3 runs (74 to 75 atoms): 43 to 143 s each on 16 vCPUs (AMD EPYC, Intel Xeon).", "RPBE single point on a slab in our DFT code, with a search for lower electronic states, 3 runs (74 to 75 atoms): 40 to 142 s each on 16 vCPUs (AMD EPYC, Intel Xeon).", "rev-vdW-DF2 force constants of an adsorbate by finite differences in our DFT code (75 atoms): 66 s on 16 vCPUs (AMD EPYC)."]}